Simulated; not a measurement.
{"formula": "Mg8ZnAl2", "space_group": "Immm", "property": "orbital make-up of the electronic states", "method": {"name": "r²SCAN, with Löwdin's projections of the states", "program": "our DFT code", "known_error": "In our tests on 61 crystals, our DFT code and VASP agreed within 0.05 eV on a centre and 1 point on a share nine times in ten, but another choice of orbitals often changes a share by 10 to 60% of itself, and typically moves a centre by 0.1 eV, or by 0.3 for an early metal's d and 0.7 for a metal's p."}, "notes": ["Our DFT code projects the states on free atoms' orbitals, made orthogonal by Löwdin's method, and our own script averages over energy, so counts and shares are approximate.", "A shell's centre is the mean energy of the middle 80% of its filled states, over all its element's atoms, and its marks are the means around their 10% and 90% points. Its count includes its share of the bonds, so a formally empty shell has one too.", "In our tests against measurement (in arXiv:1505.05245 and arXiv:2007.11150), r²SCAN put the d states of Zn and Cd 1.6 to 3.2 eV too high.", "Energies are from the Fermi level, and states are counted down to −17 eV. A shell may have gaps between its marks, so its centre is a mean and needn't be a level. Weight in a distant band can pull a mark far out, and the centre too.", "Densities of states are of both spins, and are converged to about 5%, except beside narrow peaks and in dips. Those at the Fermi level are averaged over about 0.1 eV, so beside a steep edge they take in its tail."], "caution": "Some of these results are doubtful; see the notes after them.", "structure": {"cell": {"a": 4.853, "b": 6.509, "c": 14.415}, "sites": [["Mg", "4g", 0, 0.2568, 0], ["Mg", "4i", 0, 0, 0.1798], ["Mg", "8l", 0, 0.2372, 0.3574], ["Zn", "2b", 0, 0.5, 0.5], ["Al", "4j", 0.5, 0, 0.3188]], "relaxed_in": "r²SCAN", "starting_structure": "a calculated one from the Alexandria database"}, "values": {"filled_shells": {"Zn 3d": {"electrons_per_atom": 10.0, "centre_eV": -7.59, "lower_mark_eV": -7.7, "upper_mark_eV": -7.5}, "Al 3p": {"electrons_per_atom": 3.8, "centre_eV": -2.53, "lower_mark_eV": -4.9, "upper_mark_eV": -0.6}}, "states_at_the_fermi_level_per_eV_per_atom": 0.34, "mean_states_per_eV_per_atom_in_ranges_from_the_fermi_level": {"−1.5 to 0 eV": 0.35, "−0.3 to 0 eV": 0.34, "0 to 0.3 eV": 0.33, "0 to 1.5 eV": 0.37}, "shares_at_the_fermi_level_percent": {"Al 3p": 29, "the rest": 71}, "states_at_the_fermi_level_per_eV_per_atom_of_its_element": {"Zn 3d": 0.005, "Al 3p": 0.53}}, "ground_state": {"method": "r²SCAN", "program": "our DFT code", "energy_above_hull_meV_per_atom": 45, "magnetic_order": "none"}, "notes_on_the_results": {"notes": ["Within 1.5 eV of the Fermi level the density of states, per eV and atom and averaged over about 0.1 eV, is highest (0.47) at the upper end of that range. Within 1.5 eV of the Fermi level it is lowest (0.31) at −0.90 eV.", "The rest of the states lies in shells that aren't named, such as most elements' outer s, or in no orbital, as between the atoms. At the Fermi level it is so large that the named shells are a poor description. Most metals' empty p shells aren't projected on, so their neighbours' counts and shares take in part of that weight."]}, "run_times": {"this_property": ["Our DFT code, r²SCAN single point with density of states (11 atoms, 8×8×8 k-mesh, 14×14×14 k-mesh for the density of states): 32 s on 16 vCPUs (AMD EPYC)."]}}